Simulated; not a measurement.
{"formula": "TeSe2", "space_group": "R-3m", "property": "Bader charges", "method": {"name": "r²SCAN+rVV10, with Bader's analysis of the density", "program": "our DFT code", "known_error": "In our tests on over 100 crystals, our DFT code's and VASP's mean charges of an element differed by 0.01 e in the median, and by about 0.3 e at most, in perchlorates, where our DFT code's match a calculation with all the electrons."}, "notes": ["A Bader charge is not an oxidation state: in a salt it's usually smaller, and in an alloy it also counts how the atoms share the space.", "Our own script averages the atoms' charges, and gives any maximum of the density on a bond between two like atoms of a non-metal or metalloid to those atoms.", "The values leave out spin–orbit coupling."], "caution": "The crystal's structure or ground state is in some doubt; see the notes after the results.", "structure": {"cell": {"a": 3.92, "c": 20.69}, "sites": [["Te", "3a", 0, 0, 0], ["Se", "6c", 0, 0, 0.4141]], "relaxed_in": "r²SCAN+rVV10", "starting_structure": "a calculated one from the Open Quantum Materials Database"}, "values": {"mean_charges_e": {"Te": 0.9, "Se": -0.45}, "mean_basin_volumes_Å3": {"Te": 22.1, "Se": 34.6}}, "ground_state": {"method": "r²SCAN+rVV10", "program": "our DFT code", "energy_above_hull_meV_per_atom": 48, "magnetic_order": "none"}, "notes_on_the_results": {"notes": ["The remaining notes are on the crystal's structure and ground state.", "The crystal lies 48 meV per atom above another structure of this formula, one from the Materials Project in space group C2, whose strongest bonds, judged by their lengths, form chains.", "In r²SCAN+rVV10, a gap as narrow as this crystal's is often half the real one, or less."]}, "run_times": {"this_property": ["Our DFT code, r²SCAN+rVV10 single point with Bader charges (3 atoms, 500 k-points): 7 s on 4 vCPUs (AMD EPYC)."]}}